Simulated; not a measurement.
{"formula": "SrAu2Bi4", "space_group": "Cmmm", "property": "optical response and colour of a metal", "method": {"name": "r²SCAN+rVV10", "program": "dft", "known_error": "In our tests on 21 metals, its reflectance near 633 nm missed the measured one by 4 percentage points in the median, but by 19 to 28 in copper, TiN and AuAl₂, and in an earlier test by 38 in VN."}, "notes": ["The spectrum is that of independent particles, without local fields or spin–orbit coupling. The free electrons' damping isn't calculated, but taken as 0.1 eV. The transitions between bands are smeared by 0.1 eV, and their lifetimes, which would smooth peaks and dips, are left out.", "A reflectance is a flat surface's at normal incidence, and the colour is that of its mirror reflection in daylight. They and ε are means over polarisations. The film is free-standing and has that mean ε, and the sunlight is AM1.5G. The sphere is far smaller than the wavelength, and a value for a range is a mean over photon energy. The dip is the lowest clear local minimum from 390 to 750 nm, and its place is only rough.", "r²SCAN+rVV10 puts the filled d bands of Au too high, so any transitions from them begin too low, in a true metal by some tenths of an eV. Local fields would change ε most for light polarised perpendicular to its layers.", "The lowest plasmon is taken as the first energy at which ε₁ rises through zero with an ε₂ under 2, or under 5 if that zero is sharp. The strongest peak of energy loss can lie far higher. Over 8 eV ε₁ often grazes zero, so the plasmon can be many eV wide, and another zero could have counted. Its energy hasn't been tested against measurement."], "values": {"unscreened_plasma_energy_of_free_electrons_eV": 4.62, "least_unscreened_plasma_energy_over_polarisations_eV": 3.56, "polarisation_of_plasmon_and_onset": "along a", "lowest_plasmon_eV": 11.96, "interband_onset_eV": null, "reflectance_percent": {"450 nm": 53, "550 nm": 64, "633 nm": 69, "650 nm": 70}, "permittivity_at_633_nm": {"ε1": -14, "ε2": 13}, "dip_in_reflectance": {"wavelength_nm": 420, "reflectance_percent": 50}, "interband_ε2": {"0.5 eV": 105, "0.75 eV": 59, "1 eV": 45, "1.25 eV": 38, "1.5 eV": 25, "2 eV": 12, "3 eV": 11, "5 eV": 7.3}, "plasmonic_quality_−ε1/ε2_at_633_nm": 1.1, "colour_CIELAB": {"L*": 84, "a*": 0, "b*": 10, "C*": 10}, "sunlight_absorbed_by_an_opaque_piece_percent": 32, "daylight_through_a_10_nm_film_percent": 36, "width_of_hyperbolic_range_eV": 0.0, "absorption_of_a_small_sphere_in_water_um2_per_um3": {"400 to 700 nm": 19, "700 to 1350 nm": 4.2}, "mean_interband_ε2_from_800_to_2500_nm": 49}, "structure": {"cell": {"a": 4.632, "b": 18.888, "c": 4.627}, "sites": [["Sr", "2a", 0, 0, 0], ["Au", "4j", 0, 0.4295, 0.5], ["Bi", "4i", 0, 0.3333, 0], ["Bi", "4j", 0, 0.1653, 0.5]], "relaxed_in": "r²SCAN+rVV10", "starting_structure": "a calculated one from the Alexandria database"}, "ground_state": {"method": "r²SCAN+rVV10", "program": "dft", "energy_above_hull_meV_per_atom": 84, "magnetic_order": "none"}, "notes_on_the_results": {"notes": ["The free electrons' plasma energy is 4.62 eV (5.2 along a, 3.6 along b and 5.0 along c). The plasmon is given for light polarised along a, where the crystal conducts best. With the transitions between bands, the lowest plasmon lies at 11.96 eV, where that polarisation's ε₁ rises through zero and ε₂, with the free electrons' part, is 0.62.", "Up to 8 eV, the mean ε₂ of the transitions between bands has a local peak of 11 at 3.1 eV. For light polarised along a, the ε₂ of the transitions between bands is already over 1 at 0.3 eV, the lowest energy that is looked at, so no onset is given. A clear window, in which it stays under 1 just above the plasmon, is looked for only where the plasmon lies under 5 eV.", "At 633 nm, by axis, ε is −20 + 13i along a, 0.14 + 12i along b and −21 + 13i along c. Depending on the polarisation, it reflects 80% along a, 45% along b and 82% along c, a contrast of 37 points.", "The absorption of a small sphere of it in water has no strong, clear peak between 0.5 and 5 eV, but rises to 74 μm² per μm³ by 5 eV. The sphere's plasmon needs ε₁ near −3.5 and a small ε₂.", "From 1.94 eV to 3.44 eV, ε₁ is negative for one polarisation and positive for another, and that is the widest of several such stretches. But to count as hyperbolic it has to be larger in size than ε₂ in both, and no such range is 0.05 eV wide. Within that stretch it comes nearest at 2.52 eV, where ε is −10 + 7.2i along a, 6.2 + 10i along b and −8.3 + 6.8i along c."]}, "run_times": {"this_property": ["r²SCAN+rVV10 single point with independent-particle optics (7 atoms, 320 k-points, 160-point k-mesh for the optics, 117 bands, k·p interpolation between the k-points): 2.4 min on 4 vCPUs (Intel Xeon)."]}}